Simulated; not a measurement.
{"formula": "TaNb4W4", "space_group": "I4/mmm", "property": "plasma frequency and Fermi velocity", "method": {"name": "r²SCAN", "program": "The DFT code and BoltzTraP2 26.3.1", "known_error": "In our tests on 28 metals, its plasma frequencies missed the measured ones by 13% in the median and were mostly too high, most of all in the magnets Fe and FeSn, at 1.7 and 2.6 times the measured."}, "notes": ["BoltzTraP2 interpolated the bands from 2418 irreducible k-points. The sums over the Fermi surface are at 300 K, without spin–orbit coupling. The plasma frequency is Drude's, unscreened. All electrons are taken to have one mean free path λ, which isn't calculated. Correlations that make electrons heavier are left out."], "structure": {"cell": {"a": 9.736, "c": 3.216}, "sites": [["Ta", "2a", 0, 0, 0], ["Nb", "8i", 0.3274, 0, 0], ["W", "8h", 0.3313, 0.3313, 0]], "relaxed_in": "r²SCAN", "starting_structure": "a calculated one from the Alexandria database"}, "values": {"plasma_frequency_eV": 6.25, "rms_fermi_velocity_1e5_m_per_s": 6.11, "resistivity_times_mean_free_path_1e-16_ohm_m2": 8.23, "lowest_plasma_frequency_eV": 5.62, "highest_plasma_frequency_eV": 7.36, "resistivity_times_mean_free_path_along_best_axis_1e-16_ohm_m2": 6.08, "resistivity_times_mean_free_path_along_worst_axis_1e-16_ohm_m2": 10.0}, "ground_state": {"method": "r²SCAN", "program": "dft", "energy_above_hull_meV_per_atom": 9, "magnetic_order": "none"}, "notes_on_the_results": {"notes": ["The plasma frequency is 5.62 eV in the ab plane and 7.36 along c, with a root mean square of 6.25. On their own k-mesh, these sums have 0.68 states per eV and atom at the Fermi level.", "The resistivity times λ is 10.0 × 10⁻¹⁶ Ω m² in the ab plane and 6.08 along c, with a harmonic mean of 8.23."]}, "run_times": {"this_property": ["r²SCAN single point with band energies (9 atoms, 375 k-points, bands at 78 k-points): 19 s on 4 vCPUs (AMD EPYC).", "r²SCAN single point with band energies, 9 runs (9 atoms, 375 k-points): from 10 s (bands at 150 k-points) to 41 s (bands at 938 k-points) on 16 vCPUs, summing to 2.8 min.", "BoltzTraP2, band interpolation and Boltzmann transport, 5 runs (9 atoms, 11 bands): from 10 s (150 irreducible k-points) to 54 s (2,418 irreducible k-points) on 4 vCPUs (AMD EPYC), summing to 1.7 min.", "Together these used 53 vCPU-minutes."]}}